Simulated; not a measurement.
{"formula": "La2Zn7In", "space_group": "P-4m2", "property": "electron–phonon coupling and superconductivity", "method": {"name": "Harmonic phonons and their coupling to the electrons by linear response in r²SCAN, without spin–orbit coupling, and then the isotropic Eliashberg equations, with an assumed μ* of 0.13, the conventional value (arXiv:cond-mat/9604124), which we take at the phonons' root mean square energy", "program": "dft", "known_error": "In our tests on 39 superconductors it gave 0.3 to 5.5 times the measured transition temperature, and typically 1.3 times, on 20 its λ was typically 1.5 times the value inferred from experiment, and a few metals that hardly superconduct, or don't, got transitions of up to 12 K."}, "notes": ["The mesh of phonons stands for a supercell 12 Å wide. The electrons' smearing of 0.4 eV, with which the phonons were calculated, can hide a weak charge-density wave. For the sums over the Fermi surface, the phonons and their coupling were interpolated onto a much denser mesh.", "Our own script gets the gap at 0 K, which is Δ and not 2Δ, from the isotropic transition by Mitrović's fit, the coherence length from that gap, and the penetration depth from λ and the plasma energy, as means over directions for a crystal without defects."], "caution": "Some of these results are doubtful; see the notes after them.", "values": {"electron_phonon_coupling_lambda": 0.67, "lambda_by_the_element_that_moves": {"La": 0.16, "Zn": 0.44, "In": 0.07}, "three_lowest_branches_share_of_lambda_percent": 30, "most_strongly_coupled_share_of_the_zone_that_gives_half_of_lambda_percent": 45, "superconducting_temperature_K": 2.4, "superconducting_temperature_at_other_mu_star_K": {"0.10": 3.4, "0.16": 1.7}, "superconducting_temperature_anisotropic_K": 2.6, "superconducting_temperature_by_mcmillans_formula_K": 2.7, "superconducting_temperature_by_allen_and_dynes_formula_K": 2.8, "superconducting_gap_meV": 0.37, "gap_spread_percent": 35, "london_penetration_depth_nm": 56, "coherence_length_nm": 170, "sommerfeld_coefficient_with_phonon_enhancement_mJ_per_K2_per_mol_of_formula_units": 24, "states_of_both_spins_at_fermi_level_per_eV_per_atom": 0.61, "plasma_energy_eV": 4.6, "root_mean_square_fermi_speed_1e6_m_per_s": 0.52, "coupling_weighted_logarithmic_mean_phonon_energy_meV": 9.9, "coupling_weighted_root_mean_square_phonon_energy_meV": 12, "lambda_times_mean_square_phonon_energy_meV2": 100, "phonon_energy_below_which_half_of_lambda_lies_meV": 10, "highest_phonon_energy_meV": 27}, "structure": {"cell": {"a": 4.361, "c": 10.607}, "sites": [["La", "2g", 0, 0.5, 0.2388], ["Zn", "1a", 0, 0, 0], ["Zn", "1b", 0.5, 0.5, 0], ["Zn", "1c", 0.5, 0.5, 0.5], ["Zn", "2g", 0, 0.5, 0.6457], ["Zn", "2g", 0, 0.5, 0.8773], ["In", "1d", 0, 0, 0.5]], "relaxed_in": "r²SCAN", "starting_structure": "a calculated one from the Alexandria database"}, "ground_state": {"method": "r²SCAN", "program": "dft", "energy_above_hull_meV_per_atom": 7, "magnetic_order": "none"}, "notes_on_the_results": {"notes": ["The density of states is averaged over much less than 0.1 eV, and a mean over that range differs from it.", "The anisotropic transition temperature is from equations that let the gap vary over the Fermi surface, and follow the density of states away from the Fermi level. At a quarter of that temperature, the middle 90% of the states at the Fermi level have gaps of 0.33 to 0.47 meV, a spread of 35% of their mean.", "With an eighth of the points on the mesh for the Fermi surface, λ comes out within 1%, and the transition within 0.1 K. The full mesh's density of states is within 3% of the converged one. The phonons' own mesh wasn't refined. At q = (0, 0, 0.5), q = (0.5, 0, 0.5) and q = (0.5, 0.5, 0.5) in the reciprocal axes of the cell that is given, where a distortion would double the primitive cell, the phonons are merely interpolated, so an instability there could be missed."]}, "run_times": {"this_property": ["r²SCAN single point, 2 runs (10 atoms): 10 s (64 k-points) and 28 s (432 k-points) on 4 vCPUs (Intel Xeon).", "r²SCAN relaxation (10 atoms, 196 k-points, 2 steps): 6 s on 16 vCPUs (Intel Xeon).", "r²SCAN DFPT electron–phonon coupling with its ground state, Boltzmann resistivity and Eliashberg equations (10 atoms, 216 k-points, 8-point q-mesh, 4,096-point fine k- and q-mesh): 52 min on 60 vCPUs (Intel Xeon).", "Together these used 52 vCPU-hours."]}}